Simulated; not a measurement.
{"fragment": "CCHCHCHCHC", "formula": "C6H4", "covered_by": "O*, 6 in the cell, or 5.8 a nm²", "face": "Ir(111)", "about": "Part of a network of reactions for the thermal atomic layer deposition of Ir on itself. The slab was cut from the crystal at rev-vdW-DF2's lattice (a = 3.859 Å), and is 11.1 Å thick, with its lowest 67% of atoms held. In rev-vdW-DF2's tests of this slab with Cl, CO and an adatom, a finer k-mesh than the energies' moved an energy of adsorption by up to 0.02 eV (1.0%), a wider cell (where the site was the same) by 0.05 eV (2.3%), and more held layers by 0.06 eV (2.9%), where the percentages are of those energies' mean size.", "method": "Plane-wave PAW DFT in our DFT code. rev-vdW-DF2 made the structures and vibrations, from starts that learned potentials proposed, and r²SCAN+rVV10, optB88-vdW and RPBE are single points on those structures. optB88-vdW is close kin to rev-vdW-DF2, so their agreement shows little. RPBE has no dispersion, so it binds large fragments too weakly, to the slab and to each other. A star marks what is adsorbed. Energies are electronic, with no zero-point energy unless they say so. PET-MAD ran with D3 dispersion. The slab is Ir96, with its lowest 64 atoms held, in a cell of 1.03 nm² by 30 Å, with a dipole correction. Its k-mesh is 2×2 shifted for structures and 3×3 shifted for energies, which are extrapolated from a Gaussian smearing of 0.2 eV. Each energy had a search for lower electronic states. rev-vdW-DF2's also tested for a magnet, and the other methods have spin only where it found one. In a bond or a structure the slab's atoms are marked (s) and the layer's (l), and z is from the slab's highest atom under the layer alone. Atoms count as bonded within 1.22 times the sum of their covalent radii plus 0.1 Å, and hollows of different stacking aren't told apart. Wavenumbers are with the slab held still, so by the reduced mass the stretch of a bond to one of its atoms is too low, by up to about half where that atom is much the lighter. The layer is held still too, so the stretch of a heavy atom's bond to one of its light atoms can be several times too low. The layer's copies are spectators, and whatever the equation names is added to them. Every structure has that same count, which stay whole on the slab but are arranged anew, and its energy is taken against the layer alone, as its own search arranged it, which needn't be the lowest way. What is added can squeeze the spectators into the rest of a small cell, which can cost more than on a wide face at this coverage. Only a metal atom that is added, bare or in a complex, may bond to spectators, and not if one of its ligands is their like. Any other bond to one counts as another species, and so as another step. Whether such a layer would form, or last at a process's temperature, isn't tested here.", "the_layer_alone_in_rev-vdW-DF2": {"copies_by_their_bonds": {"O to 3 Ir": 6}}, "known_errors": ["Against 9 binding energies of H, O and small molecules on Ru, Rh and Ir, derived from measurements, the mean absolute error was 0.33 eV (29% of the mean size) in rev-vdW-DF2, 0.49 (43%) in r²SCAN+rVV10, 0.33 (29%) in optB88-vdW and 0.29 (25%) in RPBE. In rev-vdW-DF2, all of them were too strong. RPBE's error is mostly that of NH₃ and two alkanes, which it binds too weakly or not at all. In rev-vdW-DF2, 7 differences between them of over 0.2 eV (0.61 on average) were 25% off, and 100% had the right sign. So rev-vdW-DF2 missed our pass mark (0.2 eV and 25%, with differences under 50% off and 85% right in sign). Trends between faces are barely tested. No measured case had a halogen, a precursor or a large ligand, or was on Mo or a compound.", "That check is of clean faces. Among spectators only two values were checked, water's binding among O on Ru and CO's barrier to burning among O on Rh (with 0.44 of a layer, against the measured 0.5), and the mean absolute error was 0.18 eV (20% of the mean size) in rev-vdW-DF2, 0.33 (37%) in r²SCAN+rVV10, 0.18 (21%) in optB88-vdW and 0.27 (30%) in RPBE. These are too few for a pass.", "A lower arrangement may exist. A fragment that is no step's reactant has seldom had such a start.", "Of 161 random states and tops on covered faces, a search twice as long from another seed found one lower by over 0.1 eV for 29 (18%), by 1.12 eV at most, and only a higher one for 25. It found one for 1 of the 2 that had none.", "In 14 random cases with no spin in the narrower cells, VASP's r²SCAN+rVV10 gave the saddles' heights over their two ends within 0.008 eV of this program's on average (1.0% of their mean size), and 0.04 eV at worst."], "search": "The learned potential PET-MAD relaxed 56 starts, and then 64 changes to the lowest. Some were set aside, as it broke up (3 starts); it bonded to a spectator (1 start); a spectator rose out of contact with the slab (1 start). Another learned potential relaxed the lowest again. DFT relaxed 3 of the proposed structures.", "reaction": "6 CH4(g) → CCHCHCHCHC* + 10 H2(g)", "its_energy_eV": {"covered": {"rev-vdW-DF2": 6.44, "r²SCAN+rVV10": 7.15, "optB88-vdW": 6.48, "RPBE": 8.26, "range": "1.82 eV, 26% of their mean size (0.71 eV without RPBE)", "signs": "agree"}, "clean": {"rev-vdW-DF2": 5.3, "r²SCAN+rVV10": 5.76, "optB88-vdW": 5.53, "RPBE": 7.51}}, "rise_from_the_clean_face_eV": {"rev-vdW-DF2": 1.14, "r²SCAN+rVV10": 1.39, "optB88-vdW": 0.95, "RPBE": 0.76, "range": "0.63 eV, 59% of their mean size (0.44 eV without RPBE)", "signs": "agree"}, "in_rev-vdW-DF2": {"bonded": "C to 3 Ir (×2)", "bonded_on_the_clean_face": "C to 3 Ir (×2); C to 1 Ir (×4)", "bonds_to_the_slab_Å": {"C1–Ir(s)": [2.02, 2.04, 2.07], "C10–Ir(s)": [2.01, 2.04, 2.06]}, "own_bonds_Å": {"C1–C2": 1.42, "C2–C4": 1.37, "C4–C6": 1.42, "C6–C8": 1.38, "C8–C10": 1.42}, "bader_charge_e": -0.42, "bader_charges_e": {"C1": -0.34, "C2": 0.02, "C4": 0.02, "C6": 0.02, "C8": 0.01, "C10": -0.36}, "work_function_eV": {"the_layer_alone": 6.13, "with_it": 5.14}, "wavenumbers_cm-1": "73 123 149 278 317 370 383 406 438 521 558 676 697 784 851 918 928 966 1105 1186 1247 1259 1398 1412 1480 1553 3019 3022 3059 3075", "to_the_nearest_spectators_Å": ["C1–O(l) 3.13", "C1–O(l) 3.20", "H9–O(l) 3.25"], "structure_Å": "C1 0.00 0.00 1.30; C2 -0.18 0.06 2.71; H3 -1.23 -0.03 3.03; C4 0.75 0.23 3.71; H5 0.33 0.27 4.71; C6 2.16 0.38 3.66; H7 2.62 0.59 4.64; C8 3.06 0.31 2.62; H9 4.11 0.47 2.88; C10 2.85 0.03 1.24; Ir(s) -1.31 -0.76 -0.04; Ir(s) 0.02 1.59 -0.03; Ir(s) 1.41 -0.80 0.06; Ir(s) 2.78 1.59 -0.09; Ir(s) 4.12 -0.77 -0.09; O(l) -2.71 -1.57 1.25; O(l) 0.09 3.20 1.27; O(l) 6.90 0.82 1.23"}, "run_times": ["a search for a fragment's layers with the learned potential PET-MAD (114 atoms): 1,346 s on 16 vCPUs (AMD EPYC).", "anneals by molecular dynamics, and relaxations with a learned potential, and not DFT (102 atoms): 136 s on one shared H100.", "relaxations with a learned potential, and not DFT, 2 runs (102 to 112 atoms): 1 to 2 s each on one shared H100.", "rev-vdW-DF2 relaxation of a slab in our DFT code, 7 runs (102 to 112 atoms): 75 to 473 s each on 16 vCPUs (AMD EPYC, Intel Xeon).", "rev-vdW-DF2 single point on a slab in our DFT code, with a search for lower electronic states, 4 runs (102 to 112 atoms): 47 to 639 s each on 16 vCPUs (AMD EPYC).", "a search for a fragment's poses with the learned potential PET-MAD (106 atoms): 338 s on 16 vCPUs (AMD EPYC).", "a search for a fragment's poses among spectators with the learned potential PET-MAD (112 atoms): 381 s on 16 vCPUs (AMD EPYC).", "r²SCAN+rVV10 single point on a slab in our DFT code, with a search for lower electronic states, 2 runs (102 to 112 atoms): 332 to 536 s each on 16 vCPUs (AMD EPYC, Intel Xeon).", "optB88-vdW single point on a slab in our DFT code, with a search for lower electronic states, 2 runs (102 to 112 atoms): 83 to 97 s each on 16 vCPUs (AMD EPYC).", "RPBE single point on a slab in our DFT code, with a search for lower electronic states, 2 runs (102 to 112 atoms): 74 to 99 s each on 16 vCPUs (AMD EPYC, Intel Xeon).", "rev-vdW-DF2 force constants of an adsorbate by finite differences in our DFT code, 2 runs (112 atoms): 817 to 1,272 s each on 16 vCPUs (AMD EPYC, Intel Xeon)."]}